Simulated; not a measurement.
{"formula": "Mn(H2PO2)2", "space_group": "R-3", "property": "phonon spectrum", "method": {"name": "harmonic phonons by finite displacements in r²SCAN", "program": "The DFT code for the forces and phonopy 4.13 for the interpolation, with our own scripts for the force constants and sums", "known_error": "In our tests of r²SCAN on magnetic insulators, mostly with a U, the highest optical frequency at Γ, without any longitudinal shift, was typically 1% from the measured one and at worst 35% (17 crystals), and the entropy, which lacks the spins' part, up to 22% too low (4)."}, "notes": ["The force constants are from frozen waves at 4 distinct wavevectors, on a superlattice that is at least 16 Å across.", "The LO–TO splitting is from Born charges and ε∞ found by perturbation theory with PBEsol+U, on the crystal as relaxed in PBEsol+U, with a U of 3.9 eV on Mn, so the longitudinal modes and the highest frequency are less sure than the rest.", "The sums over the modes are given whether or not the crystal survives to each temperature, and leave out anharmonicity, thermal expansion and the spins' part.", "An instability between the calculated wavevectors could be missed, as could a weak one to a uniform strain.", "The Debye temperature is that of a Debye spectrum with the same mean frequency, and can lie far from the usual one, which rests on the sound waves.", "The dispersion's lines are in the reciprocal axes of the conventional cell, and run from Γ up to the wave that doubles the primitive cell. A point with * is interpolated, which is least sure for the lowest branches, and can make a real mode imaginary. At ζ = 0 the longitudinal modes have their shift for that direction. Only the lowest and the highest modes are listed, and … stands for the rest.", "Wavevectors q are in the reciprocal axes of the conventional cell. After ≡ comes the shortest equivalent one.", "The remaining notes are on the crystal's structure and ground state.", "r²SCAN can choose the wrong magnetic order, or give one to a crystal that really has none."], "caution": "Some of these results are doubtful; see the notes after them.", "values": {"has_imaginary_modes": null, "highest_frequency_cm-1": 2441, "optical_frequencies_at_gamma_cm-1": [33, 44, 44, 44, 48, 48, 55, 57, 72, 72, 74, 74, 75, 75, 77, 88, 89, 91, 91, 91, 91, 94, 97, 97, 99, 102, 102, 112, 118, 119, 119, 127, 127, 127, 135, 135, 136, 136, 137, 142, 146, 146, 156, 157, 157, 160, 162, 168, 168, 173, 173, 173, 181, 181, 186, 190, 190, 191, 200, 202, 202, 213, 213, 214, 214, 235, 235, 242, 242, 249, 256, 265, 265, 269, 269, 270, 272, 283, 283, 290, 292, 292, 305, 305, 305, 316, 316, 470, 471, 474, 474, 474, 474, 481, 490, 490, 492, 496, 496, 794, 796, 796, 798, 800, 800, 818, 818, 819, 821, 823, 823, 910, 910, 910, 911, 911, 912, 914, 915, 915, 916, 916, 916, 1026, 1028, 1028, 1029, 1033, 1033, 1041, 1041, 1048, 1048, 1050, 1066, 1073, 1073, 1073, 1075, 1075, 1078, 1083, 1084, 1084, 1084, 1085, 1085, 1152, 1153, 1153, 1154, 1154, 1154, 1158, 1159, 1159, 1162, 1162, 1166, 1172, 1173, 1173, 1175, 1176, 1176, 1179, 1192, 1192, 1198, 1198, 1223, 2386, 2386, 2386, 2388, 2388, 2389, 2407, 2407, 2407, 2408, 2408, 2408, 2422, 2422, 2422, 2423, 2423, 2423, 2437, 2438, 2438, 2438, 2438, 2440], "frequencies_at_zone_boundary_cm-1": {"q = (0, 1/2, 1) ≡ (1/2, 1/2, 0)": [12, 23, 25, 30, 36, 39, 40, 43, 50, 55, 57, 72, 72, 74, 76, 77, 80, 80, 83, 85, 86, 92, 95, 96, 96, 97, 97, 102, 105, 106, 113, 114, 117, 118, 122, 125, 129, 131, 133, 136, 137, 140, 144, 149, 150, 150, 153, 159, 164, 167, 170, 170, 172, 178, 178, 180, 181, 183, 186, 190, 194, 199, 202, 208, 210, 211, 214, 214, 236, 238, 241, 244, 250, 252, 266, 266, 269, 271, 271, 278, 286, 288, 291, 293, 298, 299, 310, 310, 317, 319, 470, 470, 472, 472, 476, 477, 484, 486, 490, 494, 497, 497, 795, 796, 797, 800, 803, 804, 818, 818, 819, 822, 823, 824, 909, 910, 910, 911, 911, 911, 914, 915, 915, 916, 916, 916, 1025, 1026, 1029, 1031, 1038, 1039, 1040, 1042, 1046, 1052, 1057, 1060, 1073, 1073, 1073, 1075, 1078, 1078, 1083, 1083, 1084, 1084, 1085, 1086, 1152, 1152, 1153, 1154, 1156, 1157, 1159, 1159, 1161, 1165, 1165, 1165, 1172, 1173, 1174, 1174, 1176, 1178, 1182, 1187, 1195, 1202, 1214, 1218, 2386, 2387, 2387, 2388, 2389, 2389, 2407, 2407, 2407, 2408, 2408, 2408, 2422, 2422, 2422, 2423, 2423, 2423, 2437, 2437, 2438, 2439, 2439, 2441], "q = (0, 0, 3/2) ≡ (0, 1, 1/2)": [28, 34, 35, 35, 42, 42, 45, 45, 48, 59, 59, 63, 66, 66, 66, 80, 80, 82, 85, 85, 85, 88, 88, 92, 97, 97, 99, 102, 102, 104, 118, 120, 120, 122, 125, 127, 127, 129, 129, 135, 135, 138, 152, 152, 152, 154, 154, 162, 164, 164, 166, 166, 172, 176, 181, 181, 183, 183, 187, 187, 188, 188, 200, 200, 210, 211, 226, 226, 231, 231, 244, 249, 258, 258, 259, 259, 264, 270, 275, 281, 282, 282, 286, 286, 296, 296, 307, 307, 308, 325, 473, 473, 474, 476, 476, 476, 489, 489, 492, 495, 495, 502, 796, 796, 796, 800, 800, 801, 815, 818, 818, 821, 821, 825, 909, 910, 910, 910, 911, 911, 914, 915, 915, 915, 915, 916, 1028, 1031, 1031, 1031, 1031, 1033, 1039, 1050, 1052, 1052, 1054, 1054, 1072, 1072, 1072, 1073, 1073, 1075, 1084, 1084, 1085, 1085, 1085, 1085, 1151, 1151, 1152, 1152, 1155, 1158, 1161, 1162, 1162, 1163, 1165, 1165, 1170, 1172, 1172, 1177, 1177, 1177, 1186, 1188, 1202, 1202, 1223, 1223, 2386, 2387, 2387, 2388, 2388, 2389, 2407, 2408, 2408, 2408, 2409, 2409, 2422, 2422, 2422, 2422, 2422, 2423, 2437, 2437, 2438, 2439, 2439, 2440], "q = (1/2, 0, 1/2)": [30, 32, 36, 37, 40, 41, 46, 52, 52, 57, 61, 61, 63, 67, 72, 76, 79, 80, 83, 84, 86, 87, 90, 93, 97, 97, 100, 101, 102, 106, 114, 115, 116, 120, 124, 127, 128, 131, 135, 137, 139, 139, 142, 146, 152, 155, 159, 161, 168, 168, 169, 170, 173, 175, 177, 179, 183, 184, 185, 187, 191, 194, 196, 199, 209, 210, 224, 227, 229, 230, 247, 247, 254, 256, 256, 258, 267, 270, 278, 278, 280, 285, 287, 288, 294, 300, 305, 306, 318, 321, 473, 473, 474, 475, 475, 476, 490, 490, 491, 495, 498, 500, 794, 796, 798, 798, 800, 800, 816, 817, 819, 821, 822, 823, 910, 910, 910, 910, 911, 911, 914, 914, 915, 915, 916, 916, 1026, 1026, 1029, 1031, 1035, 1036, 1043, 1045, 1051, 1051, 1054, 1055, 1072, 1072, 1072, 1073, 1074, 1074, 1084, 1084, 1085, 1085, 1085, 1085, 1150, 1150, 1155, 1156, 1156, 1157, 1158, 1159, 1163, 1164, 1165, 1165, 1170, 1171, 1175, 1175, 1177, 1178, 1185, 1185, 1202, 1207, 1219, 1228, 2386, 2386, 2387, 2387, 2388, 2388, 2407, 2408, 2408, 2408, 2409, 2409, 2422, 2422, 2422, 2423, 2423, 2423, 2437, 2438, 2438, 2438, 2439, 2440]}, "dispersion_cm-1": {"(ζ, 0, 0)": {"ζ = 0": [0, 0, 0, 33, 43, 44, 44, 48, 53, 55, 57, 72, 72, 74, 74, 75, 77, 77, 88, 89, "…", 2437, 2438, 2438, 2438, 2439, 2440], "ζ = 3/4*": [16, 19, 26, 32, 34, 37, 43, 44, 46, 57, 59, 71, 72, 73, 76, "…", 2438, 2438, 2439, 2439, 2441], "ζ = 3/2": [12, 23, 25, 31, 36, 39, 40, 43, 50, 55, 57, 72, 72, 74, 76, "…", 2437, 2438, 2439, 2439, 2441]}, "(ζ, ζ, 0)": {"ζ = 0": [0, 0, 0, 33, 43, 44, 44, 48, 53, 55, 57, 72, 72, 74, 74, 75, 77, 77, 88, 89, "…", 2437, 2438, 2438, 2438, 2439, 2440], "ζ = 1/3*": [10, 15, 21, 33, 36, 40, 42, 46, 50, 56, 58, 71, 72, 74, 76, "…", 2438, 2438, 2439, 2439, 2441], "ζ = 1/2": [12, 23, 25, 31, 36, 39, 40, 43, 50, 55, 57, 72, 72, 74, 76, "…", 2437, 2438, 2439, 2439, 2441]}, "(0, 0, ζ)": {"ζ = 0": [0, 0, 0, 33, 44, 44, 44, 48, 48, 55, 57, 72, 72, 74, 74, 75, 75, 77, 88, 89, 91, 91, 91, 91, 94, "…", 2423, 2423, 2423, 2437, 2438, 2438, 2438, 2438, 2440], "ζ = 3/4*": [26, 26, 29, 33, 33, 36, 42, 48, 48, 61, 61, 65, 65, 68, 73, 77, 77, 78, 86, 86, 89, 91, 91, "…", 2423, 2423, 2423, 2437, 2438, 2438, 2439, 2439, 2440], "ζ = 3/2": [28, 34, 35, 35, 42, 42, 45, 45, 48, 59, 59, 63, 66, 66, 66, 80, 80, 82, 85, 85, 85, 88, 88, "…", 2423, 2437, 2437, 2438, 2439, 2439, 2440]}}, "density_of_states": {"bin_width_cm-1": 200, "percent_of_modes": [32, 14, 6, 2, 10, 23, 2, 0, 0, 0, 0, 3, 9]}, "mean_frequency_cm-1": 769, "mean_frequency_by_element_cm-1": {"Mn": 183, "H": 1382, "P": 484, "O": 446}, "debye_temperature_of_the_mean_frequency_K": 1476, "widest_gap_cm-1": 1151, "branch_groups": [{"branches": 90, "range_cm-1": [0, 325], "kinetic_energy_percent": {"O": 49, "P": 24, "Mn": 20}}, {"branches": 12, "range_cm-1": [470, 502], "kinetic_energy_percent": {"O": 76, "P": 20}}, {"branches": 6, "range_cm-1": [794, 806], "kinetic_energy_percent": {"H": 65, "P": 22, "O": 13}}, {"branches": 6, "range_cm-1": [815, 825], "kinetic_energy_percent": {"H": 67, "P": 20, "O": 13}}, {"branches": 12, "range_cm-1": [909, 916], "kinetic_energy_percent": {"H": 96}}, {"branches": 12, "range_cm-1": [1025, 1066], "kinetic_energy_percent": {"O": 73, "P": 22}}, {"branches": 12, "range_cm-1": [1072, 1086], "kinetic_energy_percent": {"H": 88}}, {"branches": 24, "range_cm-1": [1149, 1235], "kinetic_energy_percent": {"H": 48, "O": 30, "P": 22}}, {"branches": 6, "range_cm-1": [2386, 2390], "kinetic_energy_percent": {"H": 97}}, {"branches": 6, "range_cm-1": [2407, 2409], "kinetic_energy_percent": {"H": 97}}, {"branches": 6, "range_cm-1": [2422, 2423], "kinetic_energy_percent": {"H": 97}}, {"branches": 6, "range_cm-1": [2437, 2441], "kinetic_energy_percent": {"H": 97}}], "zero_point_energy_meV_per_atom": 143.1, "vibrational_free_energy_meV_per_atom": {"50 K": 143, "100 K": 140, "200 K": 130, "298 K": 115, "600 K": 41, "1000 K": -100}, "vibrational_entropy_J_per_K_mol_atoms": {"50 K": 2.5, "100 K": 6.4, "200 K": 12.8, "298 K": 17.6, "600 K": 28.7, "1000 K": 38.9}, "isochoric_heat_capacity_J_per_K_mol_atoms": {"50 K": 3.9, "100 K": 7.5, "200 K": 10.9, "298 K": 13.3, "600 K": 18.4, "1000 K": 21.5}, "isochoric_specific_heat_at_298_K_J_per_g_K": 0.793, "mean_on_site_force_constant_N_per_m": {"Mn": 139, "H": 148, "P": 907, "O": 336}, "rms_displacement_along_one_axis_at_298_K_Å": null, "rms_displacement_along_one_axis_at_0_K_Å": null, "rms_displacement_by_axis_at_298_K_Å": null}, "structure": {"cell": {"a": 20.627, "c": 8.046}, "sites": [["Mn", "18f", 0.0273, 0.2947, 0.3104], ["H", "18f", 0.04, 0.5003, 0.3526], ["H", "18f", 0.0351, 0.2024, 0.8772], ["H", "18f", 0.0701, 0.8869, 0.613], ["H", "18f", 0.0883, 0.8483, 0.1239], ["P", "18f", 0.0228, 0.7866, 0.0605], ["P", "18f", 0.0772, 0.5498, 0.2196], ["O", "18f", 0.0147, 0.7157, 0.1393], ["O", "18f", 0.023, 0.79, 0.8737], ["O", "18f", 0.0412, 0.5982, 0.194], ["O", "18f", 0.0798, 0.5072, 0.0707]], "relaxed_in": "r²SCAN", "starting_structure": "a calculated one from the Materials Project"}, "ground_state": {"method": "r²SCAN", "program": "dft", "energy_above_hull_meV_per_atom": 43, "magnetic_order": "antiferromagnetic"}, "notes_on_the_results": {"notes": ["The mode of 12 cm⁻¹ at q = (0, 1/2, 1) ≡ (1/2, 1/2, 0) is within the calculation's noise of zero, and so might be imaginary.", "The optical frequencies at Γ are without the shift of the longitudinal modes, which takes none above the highest.", "The zone's boundary is listed only where a wave doubles the cell. The softest mode there has 34% of its kinetic energy on O, 33% on P and 30% on Mn, and moves the atoms mostly perpendicular to c.", "A mode at Γ or on the zone's boundary is too soft, beside the calculation's noise, to be sure of its frequency or that it's real, so the displacements are unsettled and may be far off, and the sums at 50 to 200 K are less sure than the rest.", "The forces are those of its calculated antiferromagnetic order at 0 K.", "The remaining notes are on the crystal's structure and ground state.", "Without a U, the gap in r²SCAN of a compound with moments on an open d shell can be several times too narrow."]}, "run_times": {"this_property": ["r²SCAN single point, 301 runs (spin-polarised): from 31 s (132 atoms, 2×2×2 k-mesh) to 3.4 min (264 atoms, 4 k-points) on 16 vCPUs, summing to 7.0 h.", "PBEsol+U single point, 2 runs (132 atoms, spin-polarised): 22 s (2×2×2 k-mesh) and 30 s (3×3×3 k-mesh) on 16 vCPUs.", "PBEsol+U relaxation (132 atoms, 2×2×2 k-mesh, spin-polarised, 9 steps): 59 s on 16 vCPUs (AMD EPYC).", "PBEsol+U single point with band energies, 2 runs (132 atoms, 3×3×3 k-mesh, spin-polarised): 67 s (bands at 14 k-points) and 83 s (bands at 18 k-points) on 16 vCPUs (AMD EPYC).", "PBEsol+U DFPT permittivity and Born charges with their ground state (132 atoms, 2×2×2 k-mesh, further k-points of its own for the field's response, spin-polarised): 95 s on 16 vCPUs (AMD EPYC).", "phonopy, phonon spectrum and thermal properties from given force constants (66 atoms): 38 s on 4 vCPUs (AMD EPYC).", "phonopy, phonon density of states from given force constants (66 atoms): 16 s on 4 vCPUs (AMD EPYC).", "phonopy, phonon dispersion from given force constants (66 atoms): 4 s on 4 vCPUs (AMD EPYC).", "Together these used 113 vCPU-hours."]}}